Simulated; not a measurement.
{"formula": "ScTiCoNi", "space_group": "F-43m", "property": "magnetocrystalline anisotropy and orbital moments", "method": {"name": "r²SCAN with spin–orbit coupling, by second variation with a local stand-in for r²SCAN's exchange–correlation kernel in the spins' response", "program": "dft", "known_error": "We haven't tested its orbital moments against measurements."}, "notes": ["Orbital moments are means over a site's atoms, within atomic spheres, in second variation, and positive where parallel to the atom's spin.", "The finest k-mesh has 729 points, with 45 empty bands and a smearing of 0.1 eV.", "The remaining notes are on the crystal's structure and ground state.", "r²SCAN puts the magnetic metals Cr, Fe and Co too low in energy beside many of their compounds, so one that has been made can seem unstable, most of all where that element is among its competing phases.", "r²SCAN can give a metal moments that are too large, or that the real one lacks, and can choose the wrong order."], "caution": "The crystal's structure or ground state is in some doubt; see the notes after the results.", "values": {"anisotropy_constant_MJ_per_m3": null, "spin_magnetisation_T": 0.35, "orbital_moments_μB": {"spins along a": {"Sc": -0.004, "Co": 0.042, "Ni": 0.035}}}, "structure": {"cell": {"a": 6.149}, "sites": [["Sc", "4a", 0, 0, 0], ["Ti", "4b", 0.5, 0.5, 0.5], ["Co", "4c", 0.25, 0.25, 0.25], ["Ni", "4d", 0.75, 0.75, 0.75]], "relaxed_in": "r²SCAN", "starting_structure": "a calculated one from the Alexandria database"}, "ground_state": {"method": "r²SCAN", "program": "dft", "energy_above_hull_meV_per_atom": 113, "magnetic_order": "ferromagnetic", "kind_of_order_is_decided_in_this_method": false}, "notes_on_the_results": {"notes": ["Spin–orbit coupling is added to the collinear state by second variation. In r²SCAN the spin moments within atomic spheres are Sc −0.10, Co 1.46, Ni 0.66 μB.", "The crystal and its order are cubic, so to second order in the coupling no direction is favoured. The fourth-order constant that is left isn't calculated. In a metal it is usually some hundredths of a MJ/m³, but can be much more where an atom has a large orbital moment.", "The remaining notes are on the crystal's structure and ground state.", "The magnetic order is undecided, since the lowest states are too close to rank with confidence."]}, "run_times": {"this_property": ["r²SCAN single point with force-theorem magnetic anisotropy (4 atoms, 9×9×9 k-mesh, spin-polarised): 1.7 min on 4 vCPUs (Intel Xeon)."]}}